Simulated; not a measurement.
{"formula": "Y3Sc3NiTe2", "space_group": "P-62m", "property": "magnetic ground state among collinear orders", "method": {"name": "r²SCAN", "program": "dft", "known_error": "On metals with no moment on V to Ni or in an f shell in our tests, it told rightly whether a magnet has a net moment or is an antiferromagnet in 4 of 7, gave moments to 7 of 18 that have no magnetic order, and made weak magnets' moments several times too large. Its competing phases and elements may have used any of our builds. Put on one zero, their energies agreed within 0.13 meV per atom in nine of ten, but about one magnetic run in fifty ended in another state."}, "notes": ["The moments are spins alone, and a site's is that within a sphere whose radius is about 0.4 of its atom's shortest bond.", "The values with spin–orbit coupling rest on a further run, with no atom moved and the spins started along c. All the others leave it out.", "Moments that are too large can reverse the polarisation's sign, as they do in iron.", "In our tests r²SCAN made most magnetic metals' net moments too large, a few by over half. A weak moment can be several times too large, and even a large one may not be real."], "caution": "Some of these results are doubtful; see the notes after them.", "values": {"magnetic_order": "ferromagnetic", "kind_of_order_is_decided_in_this_method": false, "net_moment_μB_per_formula_unit": 1.24, "magnetisation_T": 0.066, "site_moments_μB": {"Y": 0.06, "Sc": 0.12, "Ni": 0.1}, "spin_polarisation_at_fermi_level_percent": -13, "with_spin_orbit": {"net_spin_moment_μB_per_formula_unit": 0.6}, "without_it_on_the_same_k_points": {"net_spin_moment_μB_per_formula_unit": 0.62}, "list_of_orders": [{"order": "no moments", "energy_meV_per_magnetic_atom": 0}, {"order": "parallel spins", "energy_meV_per_magnetic_atom": 1.0}]}, "structure": {"cell": {"a": 7.972, "c": 3.969}, "sites": [["Y", "3f", 0.3905, 0, 0], ["Sc", "3g", 0.7726, 0, 0.5], ["Ni", "1a", 0, 0, 0], ["Te", "2d", "1/3", "2/3", 0.5]], "relaxed_in": "r²SCAN", "starting_structure": "a calculated one from the Open Quantum Materials Database"}, "ground_state": {"method": "r²SCAN", "program": "dft", "energy_above_hull_meV_per_atom": 10}, "notes_on_the_results": {"notes": ["By their coarse meshes of k-points, the list's energies can be several meV off.", "The polarisation is averaged over about 0.1 eV, and is negative since it favours the minority spin.", "The magnetic order is undecided, since the lowest states are too close to rank with confidence. One of them has no moments, and the values are for another. DFT often gives a metal weak moments that the real one lacks, so this one's may not be real.", "This is the lowest state found from eight collinear starts. The list's distances and energies, per Sc or Ni atom, are from rougher runs with fewer k-points, on the structure relaxed from parallel spins. With the full k-points, and relaxed only where that promised a gain, the best other state lies 1.5 meV per Sc or Ni atom higher.", "Its states at the Fermi level have no value with spin–orbit coupling, since the ground state and the further runs with it and without it don't all have the same net moment, which may or may not be the coupling's doing."]}}